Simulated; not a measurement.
{"formula": "Sc2MgHf", "space_group": "P4/mmm", "property": "electric field gradients and quadrupole couplings", "method": {"name": "r²SCAN", "program": "dft", "known_error": "In our tests on 74 crystals, 83 quadrupole couplings of various elements lay typically 10% from the measured ones, and within 25% four times in five, though small ones can be far off."}, "notes": ["The gradients are for atoms at rest. Vzz is the tensor's principal value of largest size. A coupling is the size of eQVzz/h, for the isotope's tabulated quadrupole moment Q (Stone, IAEA, INDC(NDS)-0833, 2021).", "Spin–orbit coupling is left out, which can move the gradients at and beside Hf. In our tests it moved some heavy elements' by next to nothing, and Bi's in Bi₂Se₃ by over half."], "caution": "Some of these results are doubtful; see the notes after them.", "structure": {"cell": {"a": 3.249, "c": 8.873}, "sites": [["Sc", "2g", 0, 0, 0.2567], ["Mg", "1c", 0.5, 0.5, 0], ["Hf", "1d", 0.5, 0.5, 0.5]], "relaxed_in": "r²SCAN", "starting_structure": "a calculated one from the Open Quantum Materials Database"}, "values": {"sites": {"Sc": {"Vzz_1e21_V_per_m2": 0.05, "asymmetry": 0.0, "Vzz_axis": "along c", "isotope": "45Sc", "quadrupole_coupling_size_MHz": 0.28, "highest_NQR_line_MHz": 0.06}, "Mg": {"Vzz_1e21_V_per_m2": -0.32, "asymmetry": 0.0, "isotope": "25Mg", "quadrupole_coupling_size_MHz": 1.54, "highest_NQR_line_MHz": 0.462}, "Hf": {"Vzz_1e21_V_per_m2": 10.8, "asymmetry": 0.0, "isotope": "177Hf", "quadrupole_coupling_size_MHz": 879, "highest_NQR_line_MHz": 188}}}, "ground_state": {"method": "r²SCAN", "program": "dft", "energy_above_hull_meV_per_atom": 5, "magnetic_order": "none"}, "notes_on_the_results": {"notes": ["At Mg and Hf, a coarser mesh of k-points may change the gradient by up to a quarter, or by 0.04 × 10²¹ V/m² where it is small."]}, "run_times": {"this_property": ["r²SCAN single point with electric field gradients (4 atoms, 10,368 k-points): 18 s on 16 vCPUs (AMD EPYC).", "r²SCAN single point with electric field gradients (4 atoms, 4,056 k-points): 25 s on 4 vCPUs (AMD EPYC).", "Together these used 6.5 vCPU-minutes."]}}